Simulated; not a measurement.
{"formula": "CsNiPaSe3", "space_group": "P2_1/m", "property": "electric field gradients and quadrupole couplings", "method": {"name": "r²SCAN+rVV10", "program": "our DFT code", "known_error": "In our tests on 74 crystals, none a known magnet or with a U, 83 quadrupole couplings lay typically 10% from the measured ones, but small ones can be far off, and in four salts with nearly degenerate d orbitals Fe's Mössbauer splittings were mostly 1.6 to 3 times too large."}, "notes": ["The gradients are for atoms at rest. Vzz is the tensor's principal value of largest size. A coupling is the size of eQVzz/h, for the isotope's tabulated quadrupole moment Q (Stone, IAEA, INDC(NDS)-0833, 2021). A site's number counts its element's sites in the structure's order.", "Spin–orbit coupling is left out, which can move the gradients at and beside Pa. In our tests it moved some heavy elements' by next to nothing, and Bi's in Bi₂Se₃ by over half.", "The gradient at Ni is less sure than the known error says. In our repeats of gradients over 0.3 × 10²¹ V/m² that passed our other checks, our DFT code's and VASP's sizes differed by over a quarter at 17 of 48 sites of Ni and 12 of 44 of Ir, against 4% of all others.", "The gradients are those of the magnetic state, whose order, uneven filling of the orbitals or slight distortion can give a site a gradient or an asymmetry that the structure's symmetry forbids. Where it makes a site's atoms differ, the largest is given. An NQR line leaves out the hyperfine field of that order, which would split it.", "The remaining notes are on the crystal's structure and ground state.", "Few compounds of Pa have been made, so a missing competing phase is likelier than usual.", "A partly filled 5f shell has several states in r²SCAN, and a calculation can end in one that is up to 0.1 eV per atom above the lowest, with another gap and another ranking of the magnetic orders.", "r²SCAN puts the filled 5f levels of protactinium too high and the empty ones too low, which can close a gap, and then makes its magnetic order unreliable.", "Without a U, r²SCAN+rVV10 can turn an insulating sulfide or selenide with moments into a metal, as r²SCAN did GaV₄S₈ in our tests, though most such metals had no gap in HSE06 either."], "caution": "Some of these results are doubtful; see the notes after them.", "values": {"sites": {"Cs": {"Vzz_1e21_V_per_m2": -7.98, "asymmetry": 0.61, "Vzz_axis": "at 41° to its shortest bond (to Se)", "isotope": "133Cs", "quadrupole_coupling_size_MHz": 0.662, "highest_NQR_line_MHz": 0.136}, "Ni": {"Vzz_1e21_V_per_m2": 4.71, "asymmetry": 0.84, "isotope": "61Ni", "quadrupole_coupling_size_MHz": 18.5, "highest_NQR_line_MHz": 10.3}, "Pa": {"Vzz_1e21_V_per_m2": null}, "Se1": {"Vzz_1e21_V_per_m2": 10.8, "asymmetry": 0.02}, "Se2": {"Vzz_1e21_V_per_m2": -1.09, "asymmetry": 0.57}, "Se3": {"Vzz_1e21_V_per_m2": -14.2, "asymmetry": 0.61}}}, "structure": {"cell": {"a": 9.622, "b": 4.01, "c": 9.925, "beta": 114.61}, "sites": [["Cs", "2e", 0.2255, 0.25, 0.2619], ["Ni", "2e", 0.0984, 0.25, 0.6194], ["Pa", "2e", 0.6977, 0.25, 0.1702], ["Se", "2e", 0.1152, 0.25, 0.865], ["Se", "2e", 0.5269, 0.25, 0.8491], ["Se", "2e", 0.8227, 0.25, 0.4692]], "relaxed_in": "r²SCAN+rVV10", "starting_structure": "a calculated one from the Alexandria database"}, "ground_state": {"method": "r²SCAN+rVV10", "program": "our DFT code", "energy_above_hull_meV_per_atom": 63, "magnetic_order": "ferrimagnetic", "kind_of_order_is_decided_in_this_method": false}, "notes_on_the_results": {"notes": ["In 10²¹ V/m², Vzz comes out as +18.4 (asymmetry 0.07) at Pa. That isn't given as a value, since the f shell may be partly filled, and this calculation can't be relied on for which of its orbitals are filled.", "At Ni, Se1, Se2 and Se3, a coarser mesh of k-points may change the gradient by up to a quarter, or by 0.04 × 10²¹ V/m² where it is small.", "Where the asymmetry is near 1, Vzz's sign and axis say little.", "The remaining notes are on the crystal's structure and ground state.", "The ground state's moments on protactinium are the spins alone, without the orbital moments that spin–orbit coupling brings. The real moments on protactinium, and their order, may be quite different, or they may vanish.", "DFT often gives a metal weak moments that the real one lacks, so this one's may not be real.", "Spin–orbit coupling takes the ground state's density of states at the Fermi level from 0.32 to 0.45 per eV per atom.", "Spin–orbit coupling takes the ground state's largest spin moment from 0.29 to 0.19 μB."]}, "run_times": {"this_property": ["Our DFT code, r²SCAN+rVV10 single point with electric field gradients, 2 runs (12 atoms, spin-polarised): 3.1 min (240 k-points) and 3.9 min (528 k-points) on 16 vCPUs (Intel Xeon)."]}}